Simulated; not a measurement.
{"formula": "VCrC", "space_group": "P2_1/c", "property": "orbital make-up of the electronic states", "method": {"name": "r²SCAN, with Löwdin's projections of the states", "program": "our DFT code", "known_error": "In our tests on 61 crystals, our DFT code and VASP agreed within 0.05 eV on a centre and 1 point on a share nine times in ten, but another choice of orbitals often changes a share by 10 to 60% of itself, and typically moves a centre by 0.1 eV, or by 0.3 for an early metal's d and 0.7 for a metal's p."}, "notes": ["Our DFT code projects the states on free atoms' orbitals, made orthogonal by Löwdin's method, and our own script averages over energy, so counts and shares are approximate.", "A shell's centre is the mean energy of the middle 80% of its filled states, over all its element's atoms, and its marks are the means around their 10% and 90% points. Its count includes its share of the bonds, so a formally empty shell has one too.", "Energies are from the Fermi level, and states are counted down to −17 eV. A shell may have gaps between its marks, so its centre is a mean and needn't be a level. Weight in a distant band can pull a mark far out, and the centre too.", "Densities of states are of both spins, and are converged to about 5%, except beside narrow peaks and in dips. Those at the Fermi level are averaged over about 0.1 eV, so beside a steep edge they take in its tail.", "The rest of the states lies in shells that aren't named, such as most elements' outer s, or in no orbital, as between the atoms. Most metals' empty p shells aren't projected on, so their neighbours' counts and shares take in part of that weight.", "The remaining notes are on the crystal's structure and ground state.", "r²SCAN puts the magnetic metals Cr, Fe and Co too low in energy beside many of their compounds, so one that has been made can seem unstable, most of all where that element is among its competing phases.", "r²SCAN can give a metal moments that are too large, or that the real one lacks, and can choose the wrong order."], "structure": {"cell": {"a": 4.444, "b": 4.983, "c": 7.106, "beta": 127.13}, "sites": [["V", "4e", 0.1269, 0.0801, 0.3828], ["Cr", "4e", 0.3614, 0.5744, 0.6156], ["C", "4e", 0.3734, 0.7512, 0.3714]], "relaxed_in": "r²SCAN", "starting_structure": "a calculated one from the Alexandria database"}, "values": {"filled_shells": {"V 3d": {"electrons_per_atom": 3.8, "centre_eV": -2.36, "lower_mark_eV": -6.2, "upper_mark_eV": -0.5}, "Cr 3d": {"electrons_per_atom": 5.0, "centre_eV": -2.53, "lower_mark_eV": -6.1, "upper_mark_eV": -0.6}, "C 2p": {"electrons_per_atom": 3.3, "centre_eV": -4.71, "lower_mark_eV": -6.2, "upper_mark_eV": -2.8}}, "states_at_the_fermi_level_per_eV_per_atom": 0.42, "mean_states_per_eV_per_atom_in_ranges_from_the_fermi_level": {"−1.5 to 0 eV": 0.72, "−0.3 to 0 eV": 0.54, "0 to 0.3 eV": 0.4, "0 to 1.5 eV": 0.88}, "shares_at_the_fermi_level_percent": {"Cr 3d": 47, "V 3d": 44, "C 2p": 5, "the rest": 4}, "states_at_the_fermi_level_per_eV_per_atom_of_its_element": {"V 3d": 0.56, "Cr 3d": 0.59, "C 2p": 0.066}}, "ground_state": {"method": "r²SCAN", "program": "our DFT code", "energy_above_hull_meV_per_atom": 121, "magnetic_order": "antiferromagnetic"}, "notes_on_the_results": {"notes": ["Within 1.5 eV of the Fermi level the density of states, per eV and atom and averaged over about 0.1 eV, is highest (1.27) at +1.00 eV. Within 1.5 eV of the Fermi level it is lowest (0.37) at +0.10 eV."]}, "run_times": {"this_property": ["Our DFT code, r²SCAN single point with density of states (24 atoms, 175 k-points, 1,300-point k-mesh for the density of states, spin-polarised): 1.9 min on 16 vCPUs (AMD EPYC)."]}}